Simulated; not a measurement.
{"material": "amorphous Be₀.₉Si₀.₁O₁.₁ on 4H-SiC", "family": "amorphous insulators on GaN and silicon carbide", "design": {"channel": "4H-SiC", "host": "Be", "guest": "Si", "share": 0.1, "nitrogen": 0}, "what": "one cell of amorphous Be₀.₉Si₀.₁O₁.₁", "formula": "Be62O76Si7", "method": "Quenched from the melt with the learned potential PET-MAD, which also gave the vibrations, and relaxed with its cell in r²SCAN (our DFT code). The gap with vibrations is from one snapshot, so its difference from the gap at rest is noisy. A gap is at Γ. It passes over one filled level for every 20 anions, and up to as many empty ones that are spread over fewer than ten atoms. The optical permittivity is from r²SCAN in VASP.", "check_against_measurements": {"summary": "Barriers for holes were compared with 18 photoemission values from three groups, mostly of simple oxides on GaN. A change of insulator within one group's values was 0.63 eV off, against 1.03 eV for predicting no change, but among the metal oxides alone it was hardly better than predicting no change. Barriers for electrons failed the same check (1.6 eV off, no better than no change), and oxynitrides, the interface's own dipole and the other properties are unchecked.", "properties": {"barrier for holes": {"bar": "missed, with an error in a change of 0.63 eV, where 0.5 was allowed and predicting no change gives 1.03", "least_change_taken_as_resolved": "0.65 eV"}}, "failed": {"barrier for electrons": "an error in a change of 1.63 eV, against a bar of 0.50 and 1.60 for predicting no change"}}, "known_limit": "Against 12 measured cases on GaN and SiC, ten of this method's conduction edges were within about 0.8 eV, as often high as low. MgO's was about 3 eV too low, and that of an oxide of Al and Ti 1.5 eV too high. So a change in the barrier for electrons between insulators was no better than predicting none.", "caveats": ["By our own rule, a cell is partly crystallised if its cations' strongest Bragg peak is over half a perfect crystal's. Glassy ones have 0.15 to 0.4 of it, and some lie between.", "The hybrid's gaps of these glasses can miss those of real films by about 2 eV either way. Silica's is 9.9 eV against a measured 8.9 (Afanas'ev and Stesmans, 2000), and MgO's barriers on GaN are 2.3 eV for holes and 0.1 for electrons, against a measured 1.2 and 2.8 (Supardan and colleagues, 2019)."], "quench_ps": 15.0, "partly_crystallised": false, "density_g_cm3": 2.493, "optical_permittivity_zz": 2.65, "gap_ev": {"r2scan": 5.577, "hse06": 6.731, "dielectric_dependent_pbe0": 8.772, "dielectric_dependent_pbe0_with_vibrations": 8.424}, "cations": {"Be": {"anions_around": 3.597, "median_bond_angstrom": 1.602}, "Si": {"anions_around": 4.0, "median_bond_angstrom": 1.635}}, "largest_force_left_ev_angstrom": 0.038, "structure_from_learned_potential": {"lattice_angstrom": [[10.968, 0.0, 0.0], [0.0, 10.968, 0.0], [0.0, 0.0, 10.968]], "sites_fractional": [["O", 0.4073, 0.7456, 0.9916], ["O", 0.7171, 0.8118, 0.2769], ["O", 0.6056, 0.2283, 0.2444], ["Be", 0.6793, 0.8288, 0.5913], ["O", 0.5987, 0.8779, 0.0754], ["O", 0.9937, 0.3115, 0.0959], ["Be", 0.9286, 0.6541, 0.8415], ["Be", 0.8169, 0.8983, 0.2434], ["O", 0.1728, 0.881, 0.2672], ["Be", 0.272, 0.6749, 0.0076], ["Be", 0.1894, 0.3756, 0.2022], ["Be", 0.7395, 0.2067, 0.9202], ["Be", 0.6605, 0.7064, 0.3511], ["Si", 0.4007, 0.7457, 0.3954], ["Be", 0.4302, 0.0645, 0.1824], ["Be", 0.3107, 0.4161, 0.98], ["Be", 0.1326, 0.781, 0.7778], ["O", 0.7877, 0.3802, 0.1955], ["Be", 0.7686, 0.5592, 0.6739], ["Be", 0.3634, 0.7419, 0.6585], ["O", 0.0978, 0.8985, 0.0436], ["Be", 0.8584, 0.4182, 0.8454], ["O", 0.522, 0.4323, 0.4701], ["O", 0.9595, 0.5171, 0.865], ["Be", 0.0739, 0.4562, 0.8101], ["Be", 0.1555, 0.48, 0.5951], ["Be", 0.7414, 0.8185, 0.7702], ["Be", 0.0134, 0.5183, 0.261], ["O", 0.7899, 0.1349, 0.7786], ["Be", 0.5652, 0.6513, 0.5584], ["Be", 0.8623, 0.3498, 0.0752], ["O", 0.8141, 0.8513, 0.636], ["O", 0.3191, 0.0867, 0.2856], ["O", 0.4557, 0.4124, 0.7119], ["O", 0.2649, 0.2442, 0.7145], ["Be", 0.5036, 0.5404, 0.7484], ["Be", 0.8992, 0.0458, 0.0577], ["O", 0.1924, 0.1234, 0.965], ["Be", 0.8149, 0.5265, 0.265], ["O", 0.242, 0.0268, 0.5982], ["O", 0.3238, 0.548, 0.951], ["O", 0.9456, 0.7191, 0.9772], ["O", 0.8726, 0.6166, 0.5735], ["O", 0.3921, 0.8891, 0.6695], ["O", 0.6312, 0.2727, 0.6334], ["O", 0.1469, 0.2473, 0.2514], ["Be", 0.9992, 0.9211, 0.4288], ["O", 0.9256, 0.2173, 0.3317], ["Be", 0.5138, 0.9427, 0.7345], ["O", 0.4739, 0.9664, 0.8993], ["Be", 0.133, 0.7248, 0.543], ["O", 0.4274, 0.6879, 0.5314], ["O", 0.3746, 0.9356, 0.1318], ["Be", 0.0961, 0.3049, 0.999], ["Be", 0.9075, 0.0722, 0.2807], ["O", 0.6175, 0.5513, 0.6469], ["O", 0.2774, 0.4526, 0.5002], ["Be", 0.8724, 0.621, 0.0583], ["Be", 0.5026, 0.0975, 0.9389], ["O", 0.3788, 0.312, 0.913], ["O", 0.2138, 0.7725, 0.6491], ["O", 0.6501, 0.7385, 0.4939], ["O", 0.3479, 0.3177, 0.3266], ["Be", 0.2044, 0.7455, 0.2363], ["Be", 0.8988, 0.3621, 0.6194], ["O", 0.8126, 0.425, 0.7117], ["Be", 0.5078, 0.2837, 0.9847], ["Be", 0.6533, 0.3317, 0.1721], ["O", 0.2261, 0.3447, 0.0651], ["Be", 0.6487, 0.4538, 0.4023], ["O", 0.2793, 0.6751, 0.3431], ["O", 0.0209, 0.4155, 0.5854], ["O", 0.3947, 0.6464, 0.7633], ["Be", 0.9743, 0.524, 0.4972], ["O", 0.997, 0.7393, 0.7413], ["O", 0.543, 0.0053, 0.2663], ["Be", 0.2097, 0.5459, 0.3938], ["Si", 0.4582, 0.8799, 0.0231], ["O", 0.9504, 0.9184, 0.2991], ["Be", 0.6275, 0.4968, 0.0069], ["Be", 0.3033, 0.2088, 0.0033], ["O", 0.9927, 0.0815, 0.1616], ["Be", 0.8762, 0.8394, 0.9814], ["O", 0.6907, 0.5645, 0.3267], ["Be", 0.9444, 0.1728, 0.464], ["O", 0.1919, 0.1968, 0.4786], ["O", 0.0176, 0.807, 0.5139], ["O", 0.7708, 0.0458, 0.2756], ["O", 0.9247, 0.4732, 0.3646], ["Be", 0.5438, 0.1646, 0.5717], ["O", 0.7665, 0.0899, 0.004], ["O", 0.509, 0.7475, 0.2977], ["O", 0.4138, 0.2292, 0.5318], ["O", 0.1498, 0.489, 0.2729], ["Be", 0.0621, 0.9386, 0.1925], ["Si", 0.2506, 0.2032, 0.3432], ["Be", 0.2584, 0.5966, 0.8153], ["O", 0.9191, 0.5838, 0.1796], ["O", 0.8045, 0.3331, 0.9456], ["O", 0.1803, 0.6909, 0.1128], ["Si", 0.641, 0.1062, 0.3146], ["Be", 0.9036, 0.1557, 0.6912], ["Be", 0.7216, 0.247, 0.521], ["O", 0.592, 0.1997, 0.8897], ["O", 0.5653, 0.5663, 0.8898], ["Be", 0.6947, 0.6258, 0.892], ["Be", 0.2962, 0.9454, 0.2825], ["Be", 0.0962, 0.7511, 0.0126], ["Be", 0.6362, 0.1707, 0.7433], ["O", 0.8651, 0.2256, 0.571], ["O", 0.7816, 0.893, 0.8865], ["O", 0.1619, 0.9286, 0.8141], ["Be", 0.8472, 0.3446, 0.3362], ["Be", 0.8296, 0.0337, 0.8721], ["Be", 0.2894, 0.1801, 0.5915], ["Si", 0.3913, 0.3643, 0.4627], ["O", 0.3571, 0.889, 0.416], ["O", 0.4352, 0.1552, 0.055], ["Si", 0.92, 0.752, 0.6133], ["O", 0.0059, 0.0482, 0.4842], ["Be", 0.0171, 0.2191, 0.205], ["O", 0.7396, 0.353, 0.4299], ["Be", 0.5907, 0.862, 0.234], ["Be", 0.3451, 0.9448, 0.5436], ["O", 0.7797, 0.6679, 0.7913], ["Be", 0.5673, 0.4034, 0.6232], ["Be", 0.7177, 0.9461, 0.026], ["Si", 0.1128, 0.0022, 0.9357], ["O", 0.742, 0.5829, 0.0155], ["O", 0.1107, 0.5953, 0.4956], ["Be", 0.2511, 0.9267, 0.7028], ["O", 0.5764, 0.3827, 0.063], ["Be", 0.438, 0.6363, 0.9043], ["O", 0.6121, 0.8389, 0.7156], ["Be", 0.3651, 0.325, 0.7692], ["O", 0.0866, 0.3246, 0.8606], ["Be", 0.134, 0.2322, 0.7646], ["O", 0.9673, 0.0377, 0.9221], ["O", 0.5456, 0.0745, 0.685], ["O", 0.0458, 0.1469, 0.6937], ["O", 0.6416, 0.129, 0.4625], ["O", 0.18, 0.7063, 0.8901], ["O", 0.8417, 0.9079, 0.0964], ["O", 0.1806, 0.5111, 0.7355], ["Be", 0.1104, 0.0931, 0.5707]]}, "structure_after_r2scan": {"lattice_angstrom": [[10.996, -0.015, 0.119], [-0.015, 11.007, -0.105], [0.119, -0.105, 10.851]], "sites_fractional": [["O", 0.4023, 0.747, 0.9924], ["O", 0.7164, 0.8076, 0.27], ["O", 0.611, 0.2258, 0.242], ["Be", 0.6815, 0.8304, 0.5891], ["O", 0.5972, 0.8758, 0.0717], ["O", 0.9958, 0.3041, 0.0971], ["Be", 0.9274, 0.6549, 0.8397], ["Be", 0.8167, 0.8952, 0.2425], ["O", 0.1707, 0.8843, 0.2727], ["Be", 0.2667, 0.6762, 0.0083], ["Be", 0.1873, 0.3722, 0.2022], ["Be", 0.7405, 0.2058, 0.9219], ["Be", 0.661, 0.7042, 0.3467], ["Si", 0.4009, 0.7447, 0.3922], ["Be", 0.4313, 0.0652, 0.1856], ["Be", 0.3105, 0.4168, 0.9811], ["Be", 0.1326, 0.781, 0.7765], ["O", 0.7894, 0.3782, 0.1963], ["Be", 0.7676, 0.561, 0.6731], ["Be", 0.3636, 0.7422, 0.6572], ["O", 0.0981, 0.9007, 0.044], ["Be", 0.856, 0.4198, 0.8468], ["O", 0.5235, 0.43, 0.4693], ["O", 0.9568, 0.5188, 0.8677], ["Be", 0.0731, 0.4564, 0.8156], ["Be", 0.1525, 0.4796, 0.5944], ["Be", 0.7404, 0.8195, 0.7691], ["Be", 0.0147, 0.5185, 0.2569], ["O", 0.79, 0.133, 0.7795], ["Be", 0.5658, 0.6537, 0.5567], ["Be", 0.8665, 0.3457, 0.0754], ["O", 0.8158, 0.8509, 0.6336], ["O", 0.3206, 0.0863, 0.2908], ["O", 0.4537, 0.4145, 0.7118], ["O", 0.2664, 0.2422, 0.7179], ["Be", 0.5026, 0.5424, 0.7471], ["Be", 0.8972, 0.0462, 0.0614], ["O", 0.1868, 0.1291, 0.9692], ["Be", 0.8165, 0.5233, 0.2626], ["O", 0.244, 0.0267, 0.5951], ["O", 0.3193, 0.5485, 0.9511], ["O", 0.944, 0.7218, 0.9766], ["O", 0.8729, 0.6172, 0.571], ["O", 0.3924, 0.8899, 0.6682], ["O", 0.6303, 0.2736, 0.6375], ["O", 0.1477, 0.2446, 0.2533], ["Be", 0.0072, 0.9177, 0.4226], ["O", 0.9254, 0.2179, 0.3339], ["Be", 0.5127, 0.944, 0.734], ["O", 0.4721, 0.9675, 0.9006], ["Be", 0.1364, 0.7244, 0.54], ["O", 0.4283, 0.6873, 0.5279], ["O", 0.3738, 0.9359, 0.1353], ["Be", 0.0993, 0.2915, 0.9976], ["Be", 0.9084, 0.0691, 0.2862], ["O", 0.6169, 0.5541, 0.6445], ["O", 0.278, 0.4535, 0.4992], ["Be", 0.8723, 0.6201, 0.0553], ["Be", 0.5014, 0.0986, 0.9412], ["O", 0.3827, 0.3127, 0.9146], ["O", 0.2152, 0.7718, 0.6473], ["O", 0.6501, 0.7406, 0.4907], ["O", 0.3499, 0.3162, 0.3259], ["Be", 0.2004, 0.748, 0.2398], ["Be", 0.896, 0.3635, 0.6179], ["O", 0.81, 0.4284, 0.7131], ["Be", 0.5091, 0.2864, 0.9872], ["Be", 0.6551, 0.3323, 0.1724], ["O", 0.2276, 0.342, 0.0657], ["Be", 0.6519, 0.454, 0.4048], ["O", 0.2769, 0.6771, 0.343], ["O", 0.0188, 0.4143, 0.5821], ["O", 0.3941, 0.6471, 0.7623], ["Be", 0.9747, 0.5233, 0.4955], ["O", 0.997, 0.7397, 0.7392], ["O", 0.5452, 0.0047, 0.2649], ["Be", 0.2099, 0.5448, 0.3922], ["Si", 0.4568, 0.8796, 0.0229], ["O", 0.9489, 0.9108, 0.2967], ["Be", 0.6239, 0.5012, 0.0108], ["Be", 0.3032, 0.2109, 0.008], ["O", 0.9931, 0.0783, 0.1652], ["Be", 0.8743, 0.8405, 0.979], ["O", 0.6917, 0.5623, 0.326], ["Be", 0.9487, 0.1743, 0.4649], ["O", 0.1921, 0.2001, 0.4826], ["O", 0.0225, 0.8068, 0.5112], ["O", 0.7727, 0.0426, 0.2808], ["O", 0.9262, 0.4737, 0.362], ["Be", 0.5428, 0.1662, 0.5731], ["O", 0.7656, 0.091, 0.0073], ["O", 0.5093, 0.7431, 0.2919], ["O", 0.4146, 0.2304, 0.5318], ["O", 0.1505, 0.4883, 0.2707], ["Be", 0.0614, 0.9373, 0.1927], ["Si", 0.251, 0.2043, 0.3446], ["Be", 0.2568, 0.5963, 0.8135], ["O", 0.9209, 0.58, 0.1745], ["O", 0.8078, 0.3308, 0.9462], ["O", 0.1735, 0.6944, 0.1148], ["Si", 0.6426, 0.1054, 0.314], ["Be", 0.9037, 0.1554, 0.6912], ["Be", 0.7223, 0.2472, 0.5233], ["O", 0.5932, 0.1993, 0.8933], ["O", 0.5624, 0.5688, 0.8923], ["Be", 0.6922, 0.6282, 0.8939], ["Be", 0.2972, 0.9453, 0.2818], ["Be", 0.0928, 0.7532, 0.0125], ["Be", 0.6354, 0.1704, 0.745], ["O", 0.8648, 0.2244, 0.5728], ["O", 0.7821, 0.8946, 0.8849], ["O", 0.1629, 0.93, 0.8143], ["Be", 0.8492, 0.345, 0.3381], ["Be", 0.8306, 0.0343, 0.873], ["Be", 0.2908, 0.1799, 0.5917], ["Si", 0.3922, 0.3643, 0.4631], ["O", 0.3604, 0.8881, 0.4131], ["O", 0.4325, 0.1562, 0.059], ["Si", 0.9221, 0.7521, 0.6103], ["O", 0.0108, 0.0485, 0.4761], ["Be", 0.0175, 0.216, 0.2078], ["O", 0.7431, 0.3563, 0.4369], ["Be", 0.591, 0.8584, 0.2306], ["Be", 0.3495, 0.9457, 0.5416], ["O", 0.7781, 0.6698, 0.7917], ["Be", 0.5669, 0.4028, 0.6227], ["Be", 0.7167, 0.9469, 0.0259], ["Si", 0.1115, 0.0046, 0.937], ["O", 0.7396, 0.5847, 0.0163], ["O", 0.1106, 0.594, 0.496], ["Be", 0.2513, 0.928, 0.7004], ["O", 0.576, 0.3856, 0.0671], ["Be", 0.4344, 0.6364, 0.9056], ["O", 0.6122, 0.841, 0.7151], ["Be", 0.367, 0.324, 0.7703], ["O", 0.0852, 0.3248, 0.8613], ["Be", 0.133, 0.2327, 0.763], ["O", 0.9672, 0.0384, 0.9231], ["O", 0.543, 0.076, 0.6863], ["O", 0.0455, 0.1462, 0.6918], ["O", 0.6406, 0.1322, 0.4627], ["O", 0.1781, 0.7074, 0.8892], ["O", 0.8396, 0.91, 0.0952], ["O", 0.1778, 0.5103, 0.7358], ["Be", 0.1129, 0.0929, 0.567]]}, "run_times": ["r²SCAN and HSE06 on the channel's crystal in our DFT code (8 atoms): 8 s on 16 vCPUs (Intel Xeon).", "melt, quench and vibrations of the glass with PET-MAD, 6 runs (145 atoms): 2,583 to 5,007 s each on 4 vCPUs (AMD EPYC).", "r²SCAN relaxation of the glass in our DFT code, 6 runs (145 atoms): 66 to 202 s each on 16 vCPUs (AMD EPYC).", "levels of the glass in our DFT code, once with HSE06 and twice with dielectric-dependent PBE0, 6 runs (145 atoms): 202 to 421 s each on 16 vCPUs (AMD EPYC, Intel Xeon).", "melt and quench of the insulator on the channel with PET-MAD, 10 runs (316 atoms): 1,033 to 3,113 s each on 16 vCPUs (AMD EPYC, Intel Xeon).", "r²SCAN relaxation of the stack in our DFT code, 10 runs (412 atoms): 125 to 394 s each on 16 vCPUs (AMD EPYC, Intel Xeon)."]}